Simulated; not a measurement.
{"material": "ZrIr", "space_group": "Cmcm (63)", "method": "Plane-wave PAW DFT in our DFT code, on a perfect, fully ordered crystal, which may really be disordered, or stable only at another pressure or temperature. The main method, r²SCAN, relaxed it at 0 K within its space group, and searched its primitive cell for a lower electronic or magnetic state. Its Fermi surface is in r²SCAN, PBEsol, LAK (the meta-GGA of Lebeda, Aschebrock and Kümmel), HSE06 and r²SCAN with spin–orbit coupling, all from that structure and any moments, with no further search. Spin–orbit coupling is left out unless it's named. The interpolated bands were cut into sheets at a row of energies, for a thermal mean at 295 K, and Chambers's formula was summed over the electrons' semiclassical orbits on them, without magnetic breakdown. Except in any section on phonons, the scattering isn't calculated. Every state is assumed to have either the same mean free path λ or the same relaxation time, whose size then cancels from the weak-field Hall coefficient.", "definitions": "The Hall tensor R is that of E = (R B) × J, and is negative for electrons. Its mean is a third of its trace. The Hall density is 1/|eR|, from that mean, and counts the carriers only for a single round pocket. ρλ is the resistivity times an equal path, and its mean is that of the mean conductivity. The Hall mobility is the size of the mean R over the mean resistivity, so in an anisotropic metal it mixes directions. It's left out where the anisotropy is extreme, or puts it above the mobility for every choice of axes. The ballistic conductance is per area of the named plane. x lies along a, y in the plane of a and b, and z at right angles to both.", "tests": "Our tests, as shares of a Hall tensor's largest component (or of 0.5e-10 m³/C, if that is more), for assumed scattering: in the main method, finer meshes and sheets moved about 4,000 metals' tensors at 0 K by a median 0.3%, about one in 100 by over 10%, and the worst by 56%. Our own sum over the triangles stands in for the orbits where the usual sheets failed, where ρλ differs over tenfold between directions, or where the tensors at 0 and 295 K lie very far apart. In PBEsol, VASP with BoltzTraP2 repeated 131 cells of up to 8 atoms within a median 2.5% for equal paths and 5% for equal times, though a tenth were over about 20% off, and the worst 73%. The finer settings moved the mean transverse magnetoresistance at 100 T nm by a median 0.3% of itself and up to 20%, where it's over 0.001%. HSE06's k-mesh is twice as coarse as the others', and neither it nor the phonons' meshes were tested.", "lab_check": "Our Hall coefficients missed their lab check, which was fixed beforehand for equal paths. In 15 nonmagnetic compounds at room temperature, two of them silicides and none an aluminide, the main method's differed from the measured ones by a median 59%, with one sign wrong, and 5 of 14 elements' signs were wrong too. For equal times the compounds' differed by 57%, with no sign wrong. With the phonons' own scattering they differed by 39%, with no sign wrong, in the 14 that gave a value. Most of the measurements are of films or were read off figures, and three doubtful ones were left out. Other studies of three of our worst misses, which we looked for only afterwards, differ from those used by up to tenfold and lie nearer to ours, so these figures may overstate our errors up to twofold.", "series": ["The Ir–Zr system: Hall coefficients"], "doubts": ["Some of these results are doubtful; see the notes after them."], "with_the_phonons'_scattering": {"method": "The linearised Boltzmann equation was solved at 295 K, at each functional's own 0 K lattice and without spin–orbit coupling, with harmonic phonons and their couplings from density-functional perturbation theory. It leaves out thermal expansion, anharmonicity, defects and all other scattering. The mean free path is ρλ over the resistivity, averaged over three axes.", "by_method": {"r²SCAN": {"Hall_coefficient_1e-10_m3_C": {"field along a": 14.5, "field along b": -1.51, "field along c": 2.9, "mean": 5.3}, "resistivity_uohm_cm": {"along a": 7.33, "along b": 42.4, "along c": 14.5, "mean": 13.1}, "mean_free_path_nm": 12.9, "Hall_mobility_cm2_V_s": 40.0, "cell_lengths_A": [3.412, 19.728, 4.35]}}, "the_resistivity's_lab_check": "This method missed its lab check. At room temperature the main method differed from the measured phonon-limited resistivities of 10 compounds by a factor of 1.6 on average (7 too low). Studies of one compound can differ by 70%. It differed from 16 less certain values, most of which include defects' resistance, by a factor of 1.9 on average (15 too low)."}, "Hall_coefficient_at_295_K_for_assumed_scattering_1e-10_m3_C": {"r²SCAN": {"equal_mean_free_paths": {"field along a": 9.18, "field along b": 1.1, "field along c": 4.15, "mean": 4.81}, "equal_relaxation_times": {"field along a": 13.2, "field along b": -0.576, "field along c": 2.58, "mean": 5.06}}, "PBEsol": {"equal_mean_free_paths": {"field along a": 8.54, "field along b": 0.874, "field along c": 4.27, "mean": 4.56}, "equal_relaxation_times": {"field along a": 12.3, "field along b": -0.71, "field along c": 2.95, "mean": 4.86}}, "LAK": {"equal_mean_free_paths": {"field along a": 11.1, "field along b": 1.37, "field along c": 3.86, "mean": 5.44}, "equal_relaxation_times": {"field along a": 15.5, "field along b": -0.204, "field along c": 2.3, "mean": 5.88}}, "HSE06": {"equal_mean_free_paths": {"field along a": 13.9, "field along b": 1.57, "field along c": 3.99, "mean": 6.48}, "equal_relaxation_times": {"field along a": 19.1, "field along b": -0.356, "field along c": 2.21, "mean": 6.97}}, "r²SCAN with spin–orbit coupling": {"equal_mean_free_paths": {"field along a": 11.7, "field along b": 0.998, "field along c": 3.47, "mean": 5.38}, "equal_relaxation_times": {"field along a": 14.5, "field along b": -0.64, "field along c": 2.71, "mean": 5.54}}}, "its_mean_for_equal_paths": {"sign": "All 5 methods with a value have it positive, though they share that assumption.", "range_across_methods_1e-10_m3_C": 1.92, "as_percent_of_their_mean_size": 36.0}, "from_that_mean": {"r²SCAN": {"sign": "as of holes", "Hall_density_1e22_per_cm3": 1.3, "Hall_density_per_atom": 0.237, "Hall_mobility_for_each_nm_of_path_cm2_V_s": 2.78}, "PBEsol": {"sign": "as of holes", "Hall_density_1e22_per_cm3": 1.37, "Hall_density_per_atom": 0.25, "Hall_mobility_for_each_nm_of_path_cm2_V_s": 2.68}, "LAK": {"sign": "as of holes", "Hall_density_1e22_per_cm3": 1.15, "Hall_density_per_atom": 0.21, "Hall_mobility_for_each_nm_of_path_cm2_V_s": 3.11}, "HSE06": {"sign": "as of holes", "Hall_density_1e22_per_cm3": 0.963, "Hall_density_per_atom": 0.176, "Hall_mobility_for_each_nm_of_path_cm2_V_s": 3.51}, "r²SCAN with spin–orbit coupling": {"sign": "as of holes", "Hall_density_1e22_per_cm3": 1.16, "Hall_density_per_atom": 0.212, "Hall_mobility_for_each_nm_of_path_cm2_V_s": 2.96}}, "by_band_in_r²SCAN_for_equal_paths": {"about": "The bands near the Fermi level, upwards in energy, but for those with next to no part. Two that a screw axis sticks together on a face of the zone count as one.", "bands": [{"percent_of_the_conductivity": 50.9, "part_of_the_mean_Hall_coefficient_1e-10_m3_C": 6.86}, {"percent_of_the_conductivity": 37.9, "part_of_the_mean_Hall_coefficient_1e-10_m3_C": -1.1}, {"percent_of_the_conductivity": 11.2, "part_of_the_mean_Hall_coefficient_1e-10_m3_C": -0.947}]}, "magnetoresistance": {"about": "The rise of the resistivity in a field, in % and to no finer than 0.001, for equal paths. It depends only on the field times the path. A mean is over fields and currents along x, y and z. These values have no lab check.", "transverse_mean": {"r²SCAN": {"100 T nm": 1.4, "1000 T nm": 46.0}, "PBEsol": {"100 T nm": 1.4, "1000 T nm": 45.0}, "LAK": {"100 T nm": 1.5, "1000 T nm": 47.0}, "HSE06": {"100 T nm": 1.5, "1000 T nm": 49.0}, "r²SCAN with spin–orbit coupling": {"100 T nm": 1.2, "1000 T nm": 45.0}}, "longitudinal_mean": {"r²SCAN": {"100 T nm": 0.5, "1000 T nm": 7.4}, "PBEsol": {"100 T nm": 0.51, "1000 T nm": 7.6}, "LAK": {"100 T nm": 0.47, "1000 T nm": 7.3}, "HSE06": {"100 T nm": 0.48, "1000 T nm": 7.2}, "r²SCAN with spin–orbit coupling": {"100 T nm": 0.28, "1000 T nm": 5.3}}, "in_r²SCAN_at_100_T_nm": {"field along x": {"current along x": 0.23, "current along y": 1.9, "current along z": 0.74}, "field along y": {"current along x": 2.0, "current along y": 0.98, "current along z": 2.4}, "field along z": {"current along x": 0.34, "current along y": 1.4, "current along z": 0.28}}}, "Fermi_surface": {"r²SCAN": {"rho_lambda_1e-16_ohm_m2": {"along a": 9.62, "along b": 47.2, "along c": 20.6, "mean": 17.3}, "mean_speed_1e5_m_s": 6.42, "ballistic_conductance_1e15_S_m2": {"(001)": 0.357, "(100)": 0.613, "(010)": 0.21, "(110)": 0.606, "(101)": 0.552, "(011)": 0.351, "(111)": 0.548}}, "PBEsol": {"rho_lambda_1e-16_ohm_m2": {"along a": 9.72, "along b": 42.8, "along c": 20.1, "mean": 17.0}, "mean_speed_1e5_m_s": 6.0, "ballistic_conductance_1e15_S_m2": {"(001)": 0.366, "(100)": 0.612, "(010)": 0.228, "(110)": 0.605, "(101)": 0.555, "(011)": 0.361, "(111)": 0.551}}, "LAK": {"rho_lambda_1e-16_ohm_m2": {"along a": 9.52, "along b": 52.5, "along c": 21.1, "mean": 17.5}, "mean_speed_1e5_m_s": 6.52, "ballistic_conductance_1e15_S_m2": {"(001)": 0.348, "(100)": 0.615, "(010)": 0.192, "(110)": 0.608, "(101)": 0.55, "(011)": 0.342, "(111)": 0.546}}, "HSE06": {"rho_lambda_1e-16_ohm_m2": {"along a": 9.91, "along b": 59.6, "along c": 22.3, "mean": 18.5}, "mean_speed_1e5_m_s": 7.22, "ballistic_conductance_1e15_S_m2": {"(001)": 0.328, "(100)": 0.588, "(010)": 0.175, "(110)": 0.581, "(101)": 0.526, "(011)": 0.322, "(111)": 0.522}}, "r²SCAN with spin–orbit coupling": {"rho_lambda_1e-16_ohm_m2": {"along a": 9.89, "along b": 54.0, "along c": 22.1, "mean": 18.2}, "mean_speed_1e5_m_s": 5.93, "ballistic_conductance_1e15_S_m2": {"(001)": 0.336, "(100)": 0.594, "(010)": 0.184, "(110)": 0.587, "(101)": 0.528, "(011)": 0.33, "(111)": 0.524}}}, "at_0_K": {"Hall_coefficient_1e-10_m3_C": {"r²SCAN": {"equal_mean_free_paths": {"field along a": 9.09, "field along b": 1.23, "field along c": 4.08, "mean": 4.8}, "equal_relaxation_times": {"field along a": 13.2, "field along b": -0.553, "field along c": 2.63, "mean": 5.09}}}, "largest_change_of_a_component_with_finer_meshes_and_sheets_in_r²SCAN": {"equal_mean_free_paths": {"1e-10_m3_C": 0.009, "percent_of_the_largest_component": 0.1}, "equal_relaxation_times": {"1e-10_m3_C": 0.006, "percent_of_the_largest_component": 0.0}}}, "copper_calculated_likewise": {"Hall_coefficient_at_295_K_1e-10_m3_C": {"with_the_phonons'_scattering": {"r²SCAN": -0.399, "PBEsol": -0.389, "RPBE": -0.477}, "equal_mean_free_paths": {"r²SCAN": -0.357, "PBEsol": -0.358, "LAK": -0.35, "HSE06": -0.375}, "equal_relaxation_times": {"r²SCAN": -0.452, "PBEsol": -0.453, "LAK": -0.444, "HSE06": -0.472}}, "transverse_magnetoresistance_at_100_T_nm_percent": {"r²SCAN": 0.027, "PBEsol": 0.027, "LAK": 0.027, "HSE06": 0.028}}, "structure_in_r²SCAN": {"conventional_cell": {"lengths_A": [3.4119, 19.7281, 4.3497], "angles_deg": [90.0, 90.0, 90.0]}, "primitive_vectors_A": [[1.7059, -9.8641, 0.0], [1.7059, 9.8641, 0.0], [0.0, 0.0, 4.3497]], "fractional_sites": [["Zr", 0.9389, 0.0611, 0.25], ["Zr", 0.0611, 0.9389, 0.75], ["Zr", 0.1951, 0.8049, 0.25], ["Zr", 0.8049, 0.1951, 0.75], ["Ir", 0.5565, 0.4435, 0.25], ["Ir", 0.4435, 0.5565, 0.75], ["Ir", 0.3321, 0.6679, 0.25], ["Ir", 0.6679, 0.3321, 0.75]]}, "notes_on_the_results": {"doubts": ["For a field along at least one axis, the Hall coefficient's sign depends on the scattering.", "In r²SCAN its ρλ differs 4.9-fold between directions, so a polycrystal's Hall coefficient can lie far from this mean."]}, "run_times": ["r²SCAN relaxation of the crystal, with a search for lower electronic states, in our DFT code (8 atoms): 349 s on 32 vCPUs (AMD EPYC).", "r²SCAN Fermi sheets at 295 K, with their orbits in a magnetic field, in our DFT code (8 atoms): 156 s on 16 vCPUs (AMD EPYC).", "r²SCAN Fermi sheets at 0 K, with their orbits in a magnetic field, in our DFT code, 2 runs (8 atoms): 51 to 138 s each on 16 vCPUs (AMD EPYC).", "PBEsol Fermi sheets at 295 K, with their orbits in a magnetic field, in our DFT code (8 atoms): 366 s on 16 vCPUs (Intel Xeon).", "LAK Fermi sheets at 295 K, with their orbits in a magnetic field, in our DFT code (8 atoms): 152 s on 16 vCPUs (Intel Xeon).", "HSE06 Fermi sheets at 295 K, with their orbits in a magnetic field, in our DFT code (8 atoms): 383 s on 16 vCPUs (Intel Xeon).", "r²SCAN with spin–orbit coupling Fermi sheets at 295 K, with their orbits in a magnetic field, in our DFT code (8 atoms): 252 s on 16 vCPUs (AMD EPYC).", "r²SCAN phonons and their Hall coefficient, in our DFT code (8 atoms): 6,013 s on 32 vCPUs (Intel Xeon)."]}